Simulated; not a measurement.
{"formula": "V4Co5As5", "space_group": "I-4", "property": "electric field gradients and quadrupole couplings", "method": {"name": "r²SCAN", "program": "dft", "known_error": "In our tests on 74 crystals, 83 quadrupole couplings of various elements lay typically 10% from the measured ones, and within 25% four times in five, though small ones can be far off."}, "notes": ["The gradients are for atoms at rest. Vzz is the tensor's principal value of largest size. A coupling is the size of eQVzz/h, for the isotope's tabulated quadrupole moment Q (Stone, IAEA, INDC(NDS)-0833, 2021). A site's number counts its element's sites in the structure's order."], "structure": {"cell": {"a": 8.567, "c": 5.46}, "sites": [["V", "8g", 0.0986, 0.201, 0.2541], ["Co", "2a", 0, 0, 0], ["Co", "8g", 0.1066, 0.7109, 0.4824], ["As", "2c", 0, 0.5, 0.25], ["As", "8g", 0.0922, 0.2115, 0.7551]], "relaxed_in": "r²SCAN", "starting_structure": "a calculated one from the Open Quantum Materials Database"}, "values": {"sites": {"V": {"Vzz_1e21_V_per_m2": 0.67, "asymmetry": 0.61, "isotope": "51V", "quadrupole_coupling_size_MHz": 0.843, "highest_NQR_line_MHz": 0.174}, "Co1": {"Vzz_1e21_V_per_m2": -0.62, "asymmetry": 0.0, "isotope": "59Co", "quadrupole_coupling_size_MHz": 6.31, "highest_NQR_line_MHz": 1.35}, "Co2": {"Vzz_1e21_V_per_m2": -3.44, "asymmetry": 0.18, "isotope": "59Co", "quadrupole_coupling_size_MHz": 34.9, "highest_NQR_line_MHz": 7.46}, "As1": {"Vzz_1e21_V_per_m2": 0.99, "asymmetry": 0.0, "Vzz_axis": "along c", "isotope": "75As", "quadrupole_coupling_size_MHz": 7.45, "highest_NQR_line_MHz": 3.73}, "As2": {"Vzz_1e21_V_per_m2": -3.7, "asymmetry": 0.52, "Vzz_axis": "at 85° to its shortest bond (to Co)", "isotope": "75As", "quadrupole_coupling_size_MHz": 27.8, "highest_NQR_line_MHz": 14.5}}}, "ground_state": {"method": "r²SCAN", "program": "dft", "energy_above_hull_meV_per_atom": 0, "magnetic_order": "none"}, "notes_on_the_results": {"notes": ["By Löwdin's projections, As1's p orbital along the axis of Vzz holds 1.31 electrons, and the two across it 1.31 each on average; As2's p orbital along the axis of Vzz holds 1.33 electrons, and the two across it 1.28 each on average. These counts move charge from anions to cations, so they compare only between sites with like neighbours, and to about 0.03 electron. In our tests an imbalance of under 0.2 electron followed the gradient poorly.", "The remaining notes are on the crystal's structure and ground state.", "At its size, the gap in r²SCAN is typically 20 to 40% too narrow, by our tests, and can be under half the real one."]}, "run_times": {"this_property": ["r²SCAN single point with electric field gradients (14 atoms, 180 k-points): 36 s on 4 vCPUs (AMD EPYC).", "r²SCAN single point (14 atoms, 180 k-points): 53 s on 4 vCPUs (AMD EPYC).", "Together these used 5.9 vCPU-minutes."]}}